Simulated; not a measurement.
{"formula": "La6InGa5", "space_group": "Immm", "property": "Bader charges", "method": {"name": "r²SCAN, with Bader's analysis of the density", "program": "our DFT code", "known_error": "In our tests on over 100 crystals, our DFT code's and VASP's mean charges of an element differed by 0.01 e in the median, and by about 0.3 e at most, in perchlorates, where our DFT code's match a calculation with all the electrons."}, "notes": ["Sites are numbered by element in the order of the structure's list, and are given only where an element's atoms differ by 0.05 e or more.", "A Bader charge is not an oxidation state: in a salt it's usually smaller, and in an alloy it also counts how the atoms share the space.", "Our own script averages the atoms' charges, and gives any maximum of the density on a bond between two like atoms of a non-metal or metalloid to those atoms.", "Electrons between the atoms, as in an electride, count as an atom's unless the density has a maximum there."], "values": {"mean_charges_e": {"La": 1.2, "In": -1.07, "Ga": -1.23}, "charges_of_unlike_sites_e": {"Ga1": -1.21, "Ga2": -1.2, "Ga3": -1.27}, "mean_basin_volumes_Å3": {"La": 25.1, "In": 32.5, "Ga": 29.6}}, "structure": {"cell": {"a": 5.387, "b": 7.594, "c": 16.162}, "sites": [["La", "4g", 0, 0.2603, 0], ["La", "8l", 0, 0.2451, 0.3293], ["In", "2b", 0, 0.5, 0.5], ["Ga", "2c", 0.5, 0.5, 0], ["Ga", "4i", 0, 0, 0.1606], ["Ga", "4j", 0.5, 0, 0.3322]], "relaxed_in": "r²SCAN", "starting_structure": "a calculated one from the Alexandria database"}, "ground_state": {"method": "r²SCAN", "program": "our DFT code", "energy_above_hull_meV_per_atom": 68, "magnetic_order": "none"}, "run_times": {"this_property": ["Our DFT code, r²SCAN single point with Bader charges (12 atoms, 243 k-points): 45 s on 4 vCPUs (AMD EPYC)."]}}